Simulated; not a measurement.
{"formula": "CaAg12", "space_group": "I4/mmm", "property": "Bader charges", "method": {"name": "r²SCAN, with Bader's analysis of the density", "program": "our DFT code", "known_error": "In our tests on over 100 crystals, our DFT code's and VASP's mean charges of an element differed by 0.01 e in the median, and by about 0.3 e at most, in perchlorates, where our DFT code's match a calculation with all the electrons."}, "notes": ["Sites are numbered by element in the order of the structure's list, and are given only where an element's atoms differ by 0.05 e or more.", "A Bader charge is not an oxidation state: in a salt it's usually smaller, and in an alloy it also counts how the atoms share the space.", "Our own script averages the atoms' charges, and gives any maximum of the density on a bond between two like atoms of a non-metal or metalloid to those atoms.", "Electrons between the atoms, as in an electride, count as an atom's unless the density has a maximum there."], "structure": {"cell": {"a": 9.494, "c": 5.486}, "sites": [["Ca", "2a", 0, 0, 0], ["Ag", "8f", 0.25, 0.25, 0.25], ["Ag", "8i", 0.3521, 0, 0], ["Ag", "8j", 0.2833, 0.5, 0]], "relaxed_in": "r²SCAN", "starting_structure": "a calculated one from the Alexandria database"}, "values": {"mean_charges_e": {"Ca": 1.47, "Ag": -0.12}, "charges_of_unlike_sites_e": {"Ag1": -0.13, "Ag2": -0.07, "Ag3": -0.17}, "mean_basin_volumes_Å3": {"Ca": 15.3, "Ag": 19.3}}, "ground_state": {"method": "r²SCAN", "program": "our DFT code", "energy_above_hull_meV_per_atom": 28, "magnetic_order": "none"}, "run_times": {"this_property": ["Our DFT code, r²SCAN single point with Bader charges (13 atoms, 360 k-points): 65 s on 4 vCPUs (Intel Xeon)."]}}